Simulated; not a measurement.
{"title": "A matched pair for the selective deposition of Ru: Ru(tmm)(CO)₃, with BuCCH as the inhibitor, on TiN(100) and on Si₃N₄", "precursor": "Ru(tmm)(CO)₃ [tricarbonyl(trimethylenemethane)ruthenium]", "inhibitor": "BuCCH [1-hexyne]", "co-reactant": "H₂ [hydrogen]", "series": ["Selective deposition: Ru(tmm)(CO)₃ [tricarbonyl(trimethylenemethane)ruthenium], after each inhibitor, on two surfaces. The first is bare TiN(100), and the second is amorphous Si₃N₄ with 4.3 NH₂ and 4.3 NH per nm²"], "method": "Plane-wave PAW DFT, on periodic slabs. Learned potentials quenched any glass and proposed the poses and paths, and r²SCAN+rVV10 refined the lowest, so it gives the structures, bond lengths and charges. The other functionals' energies are single points on those structures, with hybrids only where the slab has a gap. A lower pose or path may exist, and only a few sorts of first reaction were searched. On a layer those were up to three sorts at what is left of the surface, and one attack on the inhibitor.", "known_errors": "Such calculations failed our test of whether they predict a measured selectivity. A kinetic rule, which we fixed beforehand, turned their energies into a call of growth on one surface, on the other, or with no selectivity. It was right for 22 of 50 published cases (44%), where always saying “no selectivity” is right for 25. Of the 25 selective cases it got 6 and had 3 backwards, and it called 9 of the other 25 selective. Where all the functionals agreed it was right for 19 of 38. On 24 further cases it got 11, as does that same guess. This tests the slabs, the energies and that rule together, and says nothing of any one energy's accuracy. The simpler comparisons of rates that are given here weren't tested themselves, and neither they nor the methods' agreement should be read as a forecast of whether or where a film grows. Each surface is one small, ideal patch, which is taken to stay as it is. A rate is that of the most reactive site that was found, however scarce, so a face with few such sites can seem as reactive as one with many. Steps, grain boundaries, dirt, later reactions, the precursor's decomposition in the gas and the growth of nuclei are left out, so a ratio of first steps' rates isn't a film's selectivity. This method's transition states missed our check against measurements: r²SCAN+rVV10 put 18 of 19, mostly of small molecules on silicon and metals, lower against the gas than experiments do, and was off by 0.38 eV on average (76% of their mean size, or 3.7 decades in a rate at 250 °C), and rev-vdW-DF2 by 0.30 eV (59%). A second check judged r²SCAN+rVV10's mean errors by pass marks that we fixed beforehand. Its measurements are mostly of small molecules, and its desorptions mostly of weakly bound ones, near 200 K. The 55 free-energy barriers to desorption from metals were 22% off, mostly too high, which passes, but is no better than guessing one value for all (rev-vdW-DF2 was 30% off, mostly too low, and misses). Without Au and Ag r²SCAN+rVV10's error is 32%, which would miss. The 31 on bare oxides and graphite were 18% off, which passes (rev-vdW-DF2 was 29% off, and misses). The 20 prefactors of desorption were 1.5 decades off, mostly too high, which only just passes, but is no better than guessing one value for all. The 16 free-energy barriers to a first reaction on metals were 26% off, mostly too low, which misses (rev-vdW-DF2 was 26% off, mostly too low, and misses). The 14 free-energy barriers to a layer's decomposition on metals were 51% off, mostly too high, which misses, and is no better than guessing one value for all (rev-vdW-DF2 was 50% off, and misses). The worst was four times too high, in a perfect layer that left its fragments no free site, and 3 more layers gave no value. The 10 chances that a precursor reacts at a collision were 4.2 decades off, too high in 8, which misses, and is no better than guessing one value for all (rev-vdW-DF2 was 4.0 decades off, too high in 8, and misses). About half of those references are our estimates from the dose that saturates a face, whereas the calculation is for its best site. The 12 chances that H₂ or CH₄ reacts at a collision with a metal were 1.6 decades off, too high in 12, which passes (rev-vdW-DF2 was 1.0 decades off, too high in 10, and passes). The 43 full layers' densities were 27% off, which misses. On metals the outcome was right for 42 of 43 molecules that react on heating, and 18 of 27 that leave whole, which misses. Another 5 of its slowest cases hadn't ended. No rate was checked for a precursor of Mo, Ru or Hf, on a native oxide, or for any precursor on a layer. The Si₃N₄ slab isn't in its lowest form. The values here count from the slab as it was prepared, unless they say otherwise.", "definitions": "Energies are electronic ones, in eV, with no zero-point term. A binding energy, a top and a reaction energy count from the surface and the molecule apart, and are negative where they lie lower. A reaction's top is its highest saddle, or what stands in for one, and its products may lie higher still. Its barrier is that top above the whole molecule's bound state, as it's given. No barrier was searched between that state and the gas or a path's start, so the desorption barrier is taken as the binding's size. A reaction's values are those of the site where its path was followed, and its product may lie lower at another. A table of the fastest reaction's rates takes each method's own fastest at each temperature. But on a layer each reaction's way in from the gas was followed too, and gives the top where it's the harder step. A layer's loss counts from the intact layer, with any co-reactant apart. It's that of one of the better-held molecules, so a weaker one may go sooner, and the last ones later. A method that has no value for it is given r²SCAN+rVV10's in the fates. Those and the uptakes are a freshly dosed layer's, before any co-reactant. A star marks what is bound to the surface, and ·H a molecule or ligand that has taken up a hydrogen.", "rates": {"about": "Rates are by transition-state theory, from each named method's energies on r²SCAN+rVV10's structures, with a value for each temperature. The spread is the range of the methods' logarithms. rev-vdW-DF2 and optB88-vdW are close kin, so their agreement shows little. Gases are ideal, with their translation, rigid rotation, symmetry number and spin. Calculated vibrations are r²SCAN+rVV10's harmonic ones, of the whole molecule and of the surface's light atoms that it engages. A small imaginary one counts as real, and any under 50 cm⁻¹ is raised to that. Estimated vibrations come from a rule of ours, which turns a gas's rigid motions into soft vibrations and is fitted to calculated ones, so their prefactors are only typical ones. On 919 calculated states, most of them outside that fit, it misses the free energy's thermal part by 12% on average (about 13-fold in a rate at 280 °C), and by far more with bulky ligands, so it's shifted to match a like calculated state where there is one. For a bulky precursor that is bonded or reacting on an insulator's layer, that shift instead comes from fits of ours to how tightly its structure is held, made on about 4,000 calculated states. With each face left out in turn, they miss those states' thermal part by 5% on average (about threefold in a rate at 250 °C). They're less sure in the most crowded states, and at a top that is no saddle. On a conductor's layer the same fits are used, and are less sure, since they were made on insulators. They're corrected there by half of their mean miss on the clean face, for that precursor or else for others. Every site is taken to cover 0.2 nm², to match the calculated one, to ignore its neighbours and to trap each molecule that strikes it while it's empty. Desorption follows from that by detailed balance. “At once” marks a constant over kT/h, about 10¹³ s⁻¹, where this theory fails and no spread is given. A reaction's rate is how fast an unreacted site is converted for good, if that were its only reaction. A product can fall back until its by-product leaves, or until a further step uses it up, which is assumed to take a second. Only the time that a site spends unreacted is counted, so a rate can exceed that step's. A layer's group that leaves as a molecule counts as lost only once it's in the gas. An H atom that splits off an arriving molecule on a metal is assumed not to return. The rate includes the wait for a molecule, so it can't exceed the collisions, and methods that all reach that limit may still differ on the barrier. Tunnelling, other conformers and a weakly bound molecule's free gliding are left out, so the spread isn't the whole error. These are single steps on an ideal face, and not rates of growth.", "celsius": [150, 250, 350], "pressures_Pa": {"precursor": 10, "inhibitor": 100, "co-reactant": 100}}, "surfaces": {"TiN(100)": {"is": "bare TiN(100)", "work_function_eV": {"r²SCAN+rVV10": 2.79}}, "Si₃N₄": {"is": "amorphous Si₃N₄ with 4.3 NH₂ and 4.3 NH per nm²", "note": "This is one patch of 1.2 nm² of one glass, whose sites differ from each other and from other patches'. Its top has tetrahedra that share an edge, which may be unusually reactive.", "slab's_band_edges_from_the_vacuum_eV": {"r²SCAN+rVV10": {"highest_filled": -4.53, "lowest_empty": -0.76}, "HSE06-D3(BJ)": {"highest_filled": -5.15, "lowest_empty": -0.75}}}}, "precursor_on_the_clean_surfaces": {"TiN(100)": {"cell": "1.16 nm², 104 atoms before the gas, 3×3 k-points and 540 eV", "whole_molecule": {"held_by": "2 bonds between its C and the face's Ti and 3 bonds between its O and the face's Ti", "shortest_distances_Å": {"its C to the face's Ti": 2.13, "its O to the face's Ti": 2.13}, "its_most_stretched_bond": "C–O, by 8%", "bader_charge_of_the_bound_molecule_e": -1.15, "binding_energy_eV": {"r²SCAN+rVV10": -1.53, "rev-vdW-DF2": -1.04, "optB88-vdW": -1.26, "spread": "0.49 eV (32%)"}, "vibrations": "calculated", "desorption": {"log10_prefactor_per_second_at_250_C": 19.3, "log10_rate_constant_per_second": {"r²SCAN+rVV10": [1.7, 5.1, 7.4], "rev-vdW-DF2": [7.6, 9.9, 11.4], "optB88-vdW": [5.0, 7.8, 9.6], "spread": [5.9, 4.8, 4.0]}}}, "fastest_reaction_by_r²SCAN+rVV10_at_250_C": {"equation": "Ru(tmm)(CO)₃ → Ru(tmm)(CO)₂* + CO*", "doubts": ["Some of these results are doubtful; see the notes after them."], "sort": "scission of its Ru–CO bond", "lengths_at_its_top_Å": {"Ru–C, parting": 2.74}, "bader_charge_of_the_gas's_atoms_at_its_end_e": -1.15, "reaction_energy_eV": {"r²SCAN+rVV10": -1.75, "rev-vdW-DF2": -1.32, "optB88-vdW": -1.57, "spread": "0.43 eV (25%)"}, "vibrations": "calculated", "log10_prefactor_per_second_at_250_C": 13.1, "notes_on_the_results": {"doubts": ["By r²SCAN+rVV10 at 250 °C its product mostly falls back, so its rate rests on the assumed further step, and would be higher if that is quicker, as when its parts move apart on the metal or one of them desorbs.", "Its reaction energy is that of a lower form of the product, to which no way was calculated."]}}, "other_reactions": [{"equation": "Ru(tmm)(CO)₃ → RuC₇H₆O₃*, with new covalent bonds", "r²SCAN+rVV10": {"reaction_energy_eV": -1.32}, "notes_on_the_results": {"doubts": ["At 250 °C its product mostly falls back."]}}, {"equation": "Ru(tmm)(CO)₃ → C₇H₅O₃Ru* + H*, by C–H scission, with the H going to the face's N", "r²SCAN+rVV10": {"reaction_energy_eV": 0.11}, "notes_on_the_results": {"doubts": ["At 250 °C its product mostly falls back."]}}]}, "Si₃N₄": {"cell": "1.16 nm², 105 atoms before the gas, 1×1 k-points and 540 eV", "whole_molecule": {"held_by": "no bond or hydrogen bond, going by distances", "shortest_distances_Å": {"its H to the face's N": 2.42}, "bader_charge_of_the_bound_molecule_e": -0.03, "binding_energy_eV": {"r²SCAN+rVV10": -0.68, "rev-vdW-DF2": -0.58, "optB88-vdW": -0.78, "HSE06-D3(BJ)": -0.76, "ωB97M-V": -0.72, "spread": "0.20 eV (29%)"}, "vibrations": "calculated", "desorption": {"log10_prefactor_per_second_at_250_C": 17.0, "log10_rate_constant_per_second": {"r²SCAN+rVV10": [10.3, 11.6, 12.4], "rev-vdW-DF2": [11.5, 12.6, "at once"], "optB88-vdW": [9.1, 10.6, 11.7], "HSE06-D3(BJ)": [9.3, 10.8, 11.8], "ωB97M-V": [9.8, 11.2, 12.1], "spread": [2.4, 2.0, null]}}}, "fastest_reaction_by_r²SCAN+rVV10_at_250_C": {"equation": "Ru(tmm)(CO)₃ → Ru(tmm)(CO)₂* + CO", "sort": "loss of its CO to the gas", "lengths_at_its_top_Å": {"Ru–C, parting": 2.59, "Ru–N, forming": 2.79}, "reaction_energy_with_the_by_product_in_the_gas_eV": {"r²SCAN+rVV10": 0.4, "rev-vdW-DF2": 0.5, "optB88-vdW": 0.27, "HSE06-D3(BJ)": 0.17, "ωB97M-V": 0.06, "spread": "0.44 eV (110%)"}, "desorption_barrier_of_the_by_product_eV": {"r²SCAN+rVV10": 0.23, "rev-vdW-DF2": 0.2, "optB88-vdW": 0.27, "HSE06-D3(BJ)": 0.23, "ωB97M-V": 0.22, "spread": "0.07 eV (30%)"}, "vibrations": "calculated", "log10_prefactor_per_second_at_250_C": 13.0}, "other_reactions": [{"equation": "N–H* + Ru(tmm)(CO)₃ → N–Ru(CO)₃(tmm·H)*", "doubts": ["Some of these results are doubtful; see the notes after them."], "r²SCAN+rVV10": {"reaction_energy_eV": -0.41}, "notes_on_the_results": {"doubts": ["At 250 °C its product mostly falls back.", "Its saddle is very loose, or another motion's.", "Its reaction energy is that of a lower form of the product, to which no way was calculated."]}}, {"equation": "Ru(tmm)(CO)₃ → RuC₇H₆O₃(NH₂)*, with what it took from the face in brackets", "r²SCAN+rVV10": {"reaction_energy_eV": -0.61}}]}}, "inhibitor_on_the_clean_surfaces": {"TiN(100)": {"cell": "1.16 nm², 104 atoms before the gas, 3×3 k-points and 510 eV", "whole_molecule": {"held_by": "2 bonds between its C and the face's Ti", "shortest_distances_Å": {"its C to the face's Ti": 2.14}, "its_most_stretched_bond": "C–C, by 12%", "bader_charge_of_the_bound_molecule_e": -1.0, "binding_energy_eV": {"r²SCAN+rVV10": -1.17, "rev-vdW-DF2": -0.79, "optB88-vdW": -1.0, "spread": "0.38 eV (32%)"}, "vibrations": "calculated", "desorption": {"log10_prefactor_per_second_at_250_C": 19.0, "log10_rate_constant_per_second": {"r²SCAN+rVV10": [5.3, 7.9, 9.7], "rev-vdW-DF2": [9.9, 11.7, 12.8], "optB88-vdW": [7.4, 9.6, 11.1], "spread": [4.6, 3.8, 3.1]}}}, "fastest_reaction_by_r²SCAN+rVV10_at_250_C": {"equation": "BuCCH → C₆H₉* + H*, by C–H scission, on the face's metal atoms", "doubts": ["Some of these results are doubtful; see the notes after them."], "sort": "scission of its C–H bond on the face's metal atoms", "lengths_at_its_top_Å": {"C–H, parting": 1.66}, "bader_charge_of_the_gas's_atoms_at_its_end_e": -1.18, "reaction_energy_eV": {"r²SCAN+rVV10": -0.65, "rev-vdW-DF2": -0.25, "optB88-vdW": -0.5, "spread": "0.40 eV (62%)"}, "vibrations": "calculated", "log10_prefactor_per_second_at_250_C": 14.1, "notes_on_the_results": {"doubts": ["By r²SCAN+rVV10 at 250 °C its H could return within a second, so its rate holds only if that H is carried off.", "Its reaction energy is that of a lower form of the product, to which no way was calculated."]}}, "other_reactions": [{"equation": "BuCCH → C₆H₁₀*, with new covalent bonds", "r²SCAN+rVV10": {"reaction_energy_eV": -1.01}, "notes_on_the_results": {"doubts": ["At 250 °C its product mostly falls back."]}}, {"equation": "BuCCH → C₆H₉* + H*, by C–H scission, with the H going to the face's N", "r²SCAN+rVV10": {"reaction_energy_eV": -0.3}, "notes_on_the_results": {"doubts": ["At 250 °C its product mostly falls back."]}}]}, "Si₃N₄": {"cell": "1.16 nm², 105 atoms before the gas, 1×1 k-points and 510 eV", "whole_molecule": {"held_by": "no bond or hydrogen bond, going by distances", "shortest_distances_Å": {"its H to the face's N": 2.19}, "bader_charge_of_the_bound_molecule_e": -0.01, "binding_energy_eV": {"r²SCAN+rVV10": -0.79, "rev-vdW-DF2": -0.71, "optB88-vdW": -0.87, "HSE06-D3(BJ)": -0.87, "ωB97M-V": -0.83, "spread": "0.16 eV (20%)"}, "vibrations": "calculated", "desorption": {"log10_prefactor_per_second_at_250_C": 17.2, "log10_rate_constant_per_second": {"r²SCAN+rVV10": [8.9, 10.5, 11.6], "rev-vdW-DF2": [10.0, 11.4, 12.3], "optB88-vdW": [8.0, 9.8, 11.0], "HSE06-D3(BJ)": [8.0, 9.8, 11.0], "ωB97M-V": [8.5, 10.2, 11.3], "spread": [2.0, 1.6, 1.3]}}}, "fastest_reaction_by_r²SCAN+rVV10_at_250_C": {"equation": "BuCCH → C₆H₉* + H*, by C–H scission, opening one of the face's Si–N bonds", "sort": "scission of its C–H bond", "lengths_at_its_top_Å": {"C–H, parting": 2.02, "N–Si, parting": 1.9, "H–N, forming": 1.02, "C–Si, forming": 2.63}, "bader_charge_of_the_gas's_atoms_at_its_end_e": -0.46, "reaction_energy_eV": {"r²SCAN+rVV10": -0.55, "rev-vdW-DF2": -0.46, "optB88-vdW": -0.62, "HSE06-D3(BJ)": -0.58, "ωB97M-V": -0.5, "spread": "0.16 eV (29%)"}, "vibrations": "calculated", "log10_prefactor_per_second_at_250_C": 12.1}, "other_reactions": [{"equation": "N–H* + BuCCH → N–(BuCCH·H)*", "r²SCAN+rVV10": {"reaction_energy_eV": -1.89}}, {"equation": "NH₂* + BuCCH → C₆H₉* + NH₃", "r²SCAN+rVV10": {"reaction_energy_with_the_by_product_in_the_gas_eV": 0.01}}, {"equation": "BuCCH → C₆H₁₀*, with new covalent bonds", "r²SCAN+rVV10": {"reaction_energy_eV": -1.77}}]}}, "inhibitor_layers": {"TiN(100)": {"form": "a layer of C₆H₉ from BuCCH, held by C–Ti bonds (BuCCH → C₆H₉* + ½ H₂)", "doubts": ["Some of these results are doubtful; see the notes after them."], "molecules_in_the_cell": 10, "molecules_per_nm2": 5.6, "height_Å": 8.6, "bonds_to_the_face": {"C–Ti": {"for_each_molecule": 1.0, "mean_Å": 2.06}}, "share_of_the_face_hidden_from_above": 1.0, "widest_opening_from_above_Å": 0.0, "widest_opening_with_one_missing_Å": 0.3, "energy_of_adding_the_first_eV": {"r²SCAN+rVV10": -0.82, "rev-vdW-DF2": -0.55, "optB88-vdW": -0.74, "spread": "0.27 eV (33%)"}, "loss_by_H₂": {"equation": "C₆H₉* + H₂ → BuCCH + H*", "note": "In r²SCAN+rVV10 its top is crossed far faster than this, and the rate is set by the escape of what leaves.", "reaction_energy_with_the_by_product_adsorbed_eV": {"r²SCAN+rVV10": 0.14, "rev-vdW-DF2": 0.19, "optB88-vdW": 0.2, "spread": "0.06 eV (43%)"}, "reaction_energy_with_the_by_product_in_the_gas_eV": {"r²SCAN+rVV10": 1.56, "rev-vdW-DF2": 1.41, "optB88-vdW": 1.79, "spread": "0.38 eV (24%)"}, "the_same_with_the_product_settled_to_a_lower_form_which_the_rates_do_not_use_eV": {"r²SCAN+rVV10": 1.07, "rev-vdW-DF2": 0.91, "optB88-vdW": 1.22, "spread": "0.31 eV (29%)"}, "vibrations": "calculated"}, "notes_on_the_results": {"doubts": ["At 200 °C, with the inhibitor at 100 Pa and what it gives off at 0.1 Pa, this layer's free energy is about 0.5 eV a cell above that of a layer of 6 molecules, by r²SCAN+rVV10 and a lone molecule's thermal terms. So it would fill only with more of the inhibitor, or less of that gas.", "The program warned of the cell with 7 molecules (density in vacuum).", "The program warned of the cell with 8 molecules (density in vacuum).", "The program warned of the cell with 9 molecules (density in vacuum).", "The program warned of the cell with 10 molecules (density in vacuum).", "The program warned of the cell with 11 molecules (density in vacuum).", "The program warned of the layer with a hole (density in vacuum)."]}}, "Si₃N₄": {"no_layer": "No layer was built, since by r²SCAN+rVV10 the whole molecule leaves within a second even at 100 °C, and no reaction that was found would leave a lasting product within an hour at 1 kPa and up to 400 °C."}}, "precursor_on_a_full_layer": {"TiN(100)": {"cell": "1.78 nm², with 310 atoms in the slab and its layer, 2×2 k-points and a cutoff of 540 eV", "not_searched": ["No attack on the inhibitor was searched, since none of the usual sorts suits it and this precursor.", "The clean face's reaction Ru(tmm)(CO)₃ → C₇H₅O₃Ru* + H*, by C–H scission, with the H going to the face's N wasn't searched here.", "The clean face's reaction Ru(tmm)(CO)₃ → RuC₇H₆O₃*, with new covalent bonds wasn't searched here."], "whole_molecule": {"held_by": "no bond or hydrogen bond, going by distances", "shortest_distances_Å": {"its O to an inhibitor's H": 2.57}, "height_of_its_Ru_above_the_undisturbed_layer's_highest_heavy_atom_Å": 3.3, "bader_charge_of_the_bound_molecule_e": -0.01, "binding_energy_eV": {"r²SCAN+rVV10": -0.4, "rev-vdW-DF2": -0.35, "optB88-vdW": -0.52, "spread": "0.17 eV (43%)"}, "vibrations": "estimated", "desorption": {"log10_rate_constant_per_second": {"r²SCAN+rVV10": ["at once", "at once", "at once"], "rev-vdW-DF2": ["at once", "at once", "at once"], "optB88-vdW": [12.7, "at once", "at once"]}}}, "fastest_reaction_by_r²SCAN+rVV10_at_250_C": {"equation": "Ru(tmm)(CO)₃ → Ru(tmm)(CO)₂* + CO*", "doubts": ["Its way in between the inhibitors wasn't followed all the way from the gas, and may have a higher point.", "Some of these results are doubtful; see the notes after them."], "sort": "scission of its Ru–CO bond", "lengths_at_its_top_Å": {"Ru–C, parting": 2.8}, "reaction_energy_eV": {"r²SCAN+rVV10": 1.17, "rev-vdW-DF2": 1.67, "optB88-vdW": 1.36, "spread": "0.50 eV (43%)"}, "vibrations": "estimated", "log10_prefactor_per_second_at_250_C": 10.4, "notes_on_the_results": {"doubts": ["By r²SCAN+rVV10 at 250 °C its product mostly falls back, so its rate rests on the assumed further step, and would be higher if that is quicker.", "Its saddle wasn't followed down to the reactants and the products.", "The search moved inhibitors by up to 1.6 Å across the face, and the energies include that. No barrier to those moves was calculated, so the layer may block more than this shows."]}}}}, "precursor_on_a_layer_with_one_molecule_missing": {"TiN(100)": {"cell": "1.78 nm², with 295 atoms in the slab and its layer, 2×2 k-points and a cutoff of 540 eV", "not_searched": ["No attack on the inhibitor was searched, since none of the usual sorts suits it and this precursor.", "The clean face's reaction Ru(tmm)(CO)₃ → C₇H₅O₃Ru* + H*, by C–H scission, with the H going to the face's N wasn't searched here.", "The clean face's reaction Ru(tmm)(CO)₃ → RuC₇H₆O₃*, with new covalent bonds wasn't searched here."], "whole_molecule": {"held_by": "no bond or hydrogen bond, going by distances", "shortest_distances_Å": {"its H to an inhibitor's H": 2.3}, "height_of_its_Ru_above_the_undisturbed_layer's_highest_heavy_atom_Å": 1.8, "bader_charge_of_the_bound_molecule_e": -0.02, "binding_energy_eV": {"r²SCAN+rVV10": -0.55, "rev-vdW-DF2": -0.47, "optB88-vdW": -0.73, "spread": "0.26 eV (47%)"}, "vibrations": "estimated", "desorption": {"log10_rate_constant_per_second": {"r²SCAN+rVV10": [12.3, "at once", "at once"], "rev-vdW-DF2": ["at once", "at once", "at once"], "optB88-vdW": [10.2, 11.6, 12.5]}}}}}, "comparison": {"about": "These are calculated steps on ideal slabs, and no forecast of whether or where a film grows, even where the methods agree. A rule that we built on such steps called 22 of 50 published cases of selective deposition rightly (44%), where always saying “no selectivity” gets 25. What follows comes from the same states as the rates above. The precursor's uptake is how often an empty site gains it for at least a second. Where the bound molecule stays that long, every collision is assumed to count, less any that a calculated saddle before that state turns back. Otherwise it's the collisions times the chance of its likeliest reaction that leaves its central atom there. It has a range where a product can fall back or carry that atom off, or where the whole molecule, if it ignored its neighbours, would fill most sites but leaves within a second, as the further step that uses that state up takes a second or no time. Where r²SCAN+rVV10 has a by-product leave within that second, its calculated exit is the further step, and gives no range. By our own criterion the inhibitor stays where a lone molecule takes the layer's form within 100 s at 100 Pa, and then can't return to the gas within a second. A form that loses an H to a metal, or an acidic one to a bare metallic nitride's N or a metal's adsorbed O (whose hop to the metal is assumed), stays instead unless it's over 0.2 eV uphill in free energy, with that H adsorbed or gone as H₂ at 0.1 Pa, and always where we lack the H's energy. The layer is then taken to be complete, unless heat removes one of its molecules, or takes one over the top of a scission on a metal (other than a β hydrogen's), within a second, which may only thin it, and the precursor then has no rate. Nor has it where a form that wouldn't last crosses such a top, or loses one of two fragments other than H, sooner than it returns to the gas. Otherwise, where no form stays the surface is taken to be clean, though a few molecules may still break there, and where only another form does, whose layer wasn't calculated, the precursor has no rate. A layer is full by our own cut-off on what a further molecule gains, and a missing molecule's site is as it was before the inhibitor came. Further bonds, cross-links and reactions of a molecule's leftover ligands are left out, and only a few sorts of loss were searched. A form that has given off a by-product is assumed not to return, though on a hydroxylated oxide it might, by taking a neighbouring OH's proton.", "the_inhibitor's_fate": {"TiN(100)": {"note": "These leave out its decomposition, which has no calculated rate.", "r²SCAN+rVV10": ["stays but may not fill its layer", "stays but may not fill its layer", "stays but may not fill its layer"], "rev-vdW-DF2": ["reacts too slowly to stay", "stays but may not fill its layer", "stays only if its by-product can't return"], "optB88-vdW": ["stays unless it decomposes", "stays unless it decomposes", "stays but may not fill its layer"]}, "Si₃N₄": {"r²SCAN+rVV10": ["reacts too slowly to stay", "reacts too slowly to stay", "reacts too slowly to stay"], "rev-vdW-DF2": ["reacts too slowly to stay", "reacts too slowly to stay", "reacts too slowly to stay"], "optB88-vdW": ["reacts too slowly to stay", "reacts too slowly to stay", "reacts too slowly to stay"], "HSE06-D3(BJ)": ["reacts too slowly to stay", "reacts too slowly to stay", "reacts too slowly to stay"], "ωB97M-V": ["reacts too slowly to stay", "reacts too slowly to stay", "reacts too slowly to stay"]}}, "log10_of_the_precursor's_uptake_on_TiN(100)_over_that_on_Si₃N₄": {"without the inhibitor": {"r²SCAN+rVV10": ["9.8 to 14.6", "7.6 to 13.8", "4.3 to 12.1"], "rev-vdW-DF2": ["6.8 to 14.6", "3.6 to 12.0", "0.9 to 9.7"], "optB88-vdW": ["6.6 to 12.8", "3.6 to 11.2", "0.9 to 9.0"], "spread": [3.2, 4.0, 3.4]}}, "at_250_C": {"the inhibitor": "By r²SCAN+rVV10, on TiN(100) the inhibitor stays but may not fill its layer, and on Si₃N₄ it reacts too slowly to stay. On TiN(100) the layer's form lasts only if the H that it loses is carried off. On TiN(100) the full layer's free energy is about 0.7 eV a cell above that of 6 of its 10 molecules, with its by-product at 0.1 Pa, so it may not fill. On TiN(100) no rate is given for the layer's loss by heat.", "without the inhibitor": "By r²SCAN+rVV10, on TiN(100) the precursor is taken up by reacting (Ru(tmm)(CO)₃ → Ru(tmm)(CO)₂* + CO*), at about 10^3 s⁻¹, or at about 10^4 s⁻¹ if the product of another path (Ru(tmm)(CO)₃ → RuC₇H₆O₃*, with new covalent bonds), which can fall back, is used up at once. On Si₃N₄ the precursor is taken up by reacting (Ru(tmm)(CO)₃ → Ru(tmm)(CO)₂* + CO), at about 10^-10 s⁻¹, or at about 10^-5 s⁻¹ if the product of another path (N–H* + Ru(tmm)(CO)₃ → N–Ru(CO)₃(tmm·H)*), which can fall back, is used up at once. Its calculated uptake is at least tenfold faster on TiN(100) by all 3 methods."}}, "run_times": {"about": "Measured hours of all the calculations that this pair draws on, most of which other records share. A card is a GPU.", "programs": ["dft", "dft", "PET-MAD-S 1.6.0", "simple-dftd3 1.7"], "r²SCAN+rVV10": {"core_hours": 1923.69}, "rev-vdW-DF2": {"core_hours": 182.76}, "optB88-vdW": {"core_hours": 274.9}, "HSE06-D3(BJ)": {"core_hours": 15.82, "card_hours": 0.06}, "ωB97M-V": {"core_hours": 51.44, "card_hours": 0.11}, "searches, and other runs": {"core_hours": 799.78, "card_hours": 0.34}}}